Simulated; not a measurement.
{"formula": "TlCaLaCl6", "space_group": "P-31c", "property": "orbital make-up of the electronic states", "method": {"name": "r²SCAN+rVV10, with Löwdin's projections of the states", "program": "our DFT code", "known_error": "In our tests on 61 crystals, our DFT code and VASP agreed within 0.05 eV on a centre and 1 point on a share nine times in ten, but another choice of orbitals often changes a share by 10 to 60% of itself, and typically moves a centre by 0.1 eV, or by 0.3 for an early metal's d and 0.7 for a metal's p."}, "notes": ["Our DFT code projects the states on free atoms' orbitals, made orthogonal by Löwdin's method, and our own script averages over energy, so counts and shares are approximate.", "A shell's centre is the mean energy of the middle 80% of its filled states, over all its element's atoms, and its marks are the means around their 10% and 90% points. Its count includes its share of the bonds, so a formally empty shell has one too.", "Energies are from the valence-band top, and states are counted down to −12 eV, or −17 for Tl 6s, Tl 6p, La 5d and Cl 3p. A shell may have gaps between its marks, so its centre is a mean and needn't be a level. Weight in a distant band can pull a mark far out, and the centre too.", "The shares of the highest filled and the lowest empty state are means over any states that are degenerate with them. Those within 0.3 eV can differ, since a flatter band nearby can outweigh that state.", "The rest of the states lies in shells that aren't named, such as most elements' outer s, or in no orbital, as between the atoms. Most metals' empty p shells aren't projected on, so their neighbours' counts and shares take in part of that weight.", "The empty d shell of Ca is projected on for the shares, and not for the counts.", "The d shells of Ca and La are wide enough to take in part of the neighbours' states, so their weight in the filled states can be too high.", "The f shell of La is empty in the free atom, so its count is mixed in from other states, and its weight in the filled states depends much on the projection.", "r²SCAN puts the empty f levels of La too low, so their share of the lowest empty states can be too high.", "These states are calculated without spin–orbit coupling, which would split Tl 6p.", "The remaining notes are on the crystal's structure and ground state.", "Without spin–orbit coupling, the gap in r²SCAN+rVV10 of a halide of Tl or Pb is typically about 10% too narrow.", "With spin–orbit coupling a gap in r²SCAN+rVV10 is usually too narrow, so it needn't be nearer the real one than the gap without."], "values": {"filled_shells": {"Tl 6s": {"electrons_per_atom": 2.0, "centre_eV": -2.72, "lower_mark_eV": -4.1, "upper_mark_eV": -0.3}, "Tl 6p": {"electrons_per_atom": 0.7, "centre_eV": null, "lower_mark_eV": null, "upper_mark_eV": -1.6}, "La 5d": {"electrons_per_atom": 1.5, "centre_eV": null, "lower_mark_eV": null, "upper_mark_eV": -1.5}, "La 4f": {"electrons_per_atom": 0.2, "centre_eV": -1.5, "lower_mark_eV": -2.2, "upper_mark_eV": -0.9}, "Cl 3p": {"electrons_per_atom": 5.5, "centre_eV": -1.83, "lower_mark_eV": -2.7, "upper_mark_eV": -1.1}}, "shares_within_0.3_eV_of_the_valence_band_top_percent": {"Cl 3p": 64, "Tl 6s": 32, "La 4f": 1, "La 5d": 1, "Ca 3d": 1, "the rest": 2}, "shares_within_0.3_eV_of_the_conduction_band_bottom_percent": {"La 4f": 96, "Cl 3p": 1, "Ca 3d": 1, "Tl 6p": 1, "La 5d": 1, "the rest": 1}, "shares_of_the_highest_filled_state_percent": {"Cl 3p": 66, "Tl 6s": 32, "La 4f": 1, "the rest": 1}, "shares_of_the_lowest_empty_state_percent": {"La 4f": 97, "Tl 6p": 2, "the rest": 1}}, "structure": {"cell": {"a": 7.274, "c": 12.802}, "sites": [["Tl", "2b", 0, 0, 0], ["Ca", "2c", "1/3", "2/3", 0.25], ["La", "2d", "2/3", "1/3", 0.25], ["Cl", "12i", 0.0069, 0.3742, 0.1307]], "relaxed_in": "r²SCAN+rVV10", "starting_structure": "a calculated one from the Alexandria database"}, "ground_state": {"method": "r²SCAN+rVV10", "program": "our DFT code", "energy_above_hull_meV_per_atom": 84, "magnetic_order": "none"}, "notes_on_the_results": {"notes": ["Part of Tl 6p lies far down, among the s bands, which pull its lower mark down to −14.3 eV, and can pull its centre too, which comes out at −4.71 eV, so neither is given as a value.", "Part of La 5d lies far down, among the s bands, which pull its lower mark down to −14.0 eV, and can pull its centre too, which comes out at −3.85 eV, so neither is given as a value."]}, "run_times": {"this_property": ["Our DFT code, r²SCAN+rVV10 single point with density of states, 2 runs (18 atoms, 48 k-points, 405-point k-mesh for the density of states): 21 to 39 s each on 16 vCPUs.", "Of these, the runs added for the analysis of the shells (methods run: r²SCAN+rVV10) used 10 vCPU-minutes.", "Of these, the runs added for the analysis of the band edges (methods run: r²SCAN+rVV10) used 5.6 vCPU-minutes.", "A calculation may also rest on runs that weren't added for it."]}}